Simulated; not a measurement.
{"formula": "AcAl2CrO6", "space_group": "C2/c", "property": "band gap", "method": {"name": "HSE06, without phonons or spin–orbit coupling, but for the values that name the coupling", "program": "dft", "known_error": "In our tests on 44 magnetic insulators of 3d metals, HSE06 missed the measured gap, mostly an edge of absorption, by 0.7 eV on average, and was usually too wide."}, "notes": ["The least direct gap is taken within one spin.", "HSE06's band edges were sought on its k-mesh, at points where the ground state's bands lie at or near their edges, and where its own levels pointed to a narrower gap. So a place that symmetry doesn't fix is usually taken from those bands, and is only rough.", "Excitations within a partly filled d shell can absorb light far below this gap.", "That is with the moments along c, and is only an estimate, since a magnet's band edges may be other states in the two methods.", "Coordinates of k are in the reciprocal axes of the conventional cell.", "The remaining notes are on the crystal's structure and ground state.", "r²SCAN+U can choose the wrong magnetic order, or give one to a crystal that really has none."], "caution": "The crystal's structure or ground state is in some doubt; see the notes after the results.", "values": {"band_gap_eV": 4.63, "gap_type": "indirect", "valence_top_at": "near k = (0.18, 0.43, 0.23)", "conduction_bottom_at": "near k = (0, 0, 0.43)", "least_direct_gap_eV": 4.71, "least_direct_gap_at": "near k = (0, 0.08, 0.38)", "band_gap_with_spin_orbit_eV": 4.62, "sizes_of_the_largest_moments_within_atomic_spheres_μB": {"Cr": 2.49}}, "structure": {"cell": {"a": 10.038, "b": 9.206, "c": 5.484, "beta": 105.75}, "sites": [["Al", "8f", 0.215, 0.0963, 0.3079], ["Cr", "4e", 0, 0.4141, 0.25], ["Ac", "4e", 0, 0.8128, 0.25], ["O", "8f", 0.1033, 0.42, 0.6215], ["O", "8f", 0.1358, 0.2637, 0.2043], ["O", "8f", 0.1477, 0.0156, 0.538]], "relaxed_in": "r²SCAN+U (U = 1 eV on Cr)", "starting_structure": "a calculated one from the Alexandria database"}, "ground_state": {"method": "r²SCAN+U", "program": "dft", "energy_above_hull_meV_per_atom": 44, "band_gap_eV": 3.12, "band_gap_with_spin_orbit_eV": 3.11, "magnetic_order": "ferromagnetic", "kind_of_order_is_decided_in_this_method": false}, "notes_on_the_results": {"notes": ["Both edges belong to the majority spin.", "The gap with spin–orbit coupling is HSE06's, less the 0.01 eV that the coupling takes from the gap in r²SCAN+U on this structure.", "The remaining notes are on the crystal's structure and ground state.", "The magnetic order is undecided, since the lowest states are too close to rank with confidence.", "The gap depends on the order: in r²SCAN+U and on the same k-points, another state, with opposed spins and no net moment, has a gap that is 0.08 eV wider."]}, "run_times": {"this_property": ["HSE06 single point with band energies (20 atoms, 24 k-points, bands at 6 k-points, spin-polarised): 75 s on 32 vCPUs (AMD EPYC)."]}}